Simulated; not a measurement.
{"formula": "CaMg2Au", "space_group": "Cmcm", "property": "plasma frequency and Fermi velocity", "method": {"name": "r²SCAN", "program": "The DFT code and BoltzTraP2 26.3.1", "known_error": "In our tests on 28 metals, its plasma frequencies missed the measured ones by 13% in the median and were mostly too high, most of all in the magnets Fe and FeSn, at 1.7 and 2.6 times the measured."}, "notes": ["BoltzTraP2 interpolated the bands from 1212 irreducible k-points. The sums over the Fermi surface are at 300 K, without spin–orbit coupling. The plasma frequency is Drude's, unscreened. All electrons are taken to have one mean free path λ, which isn't calculated. Correlations that make electrons heavier are left out."], "caution": "Some of these results are doubtful; see the notes after them.", "values": {"plasma_frequency_eV": 4.63, "rms_fermi_velocity_1e5_m_per_s": 6.54, "resistivity_times_mean_free_path_1e-16_ohm_m2": 16.4, "lowest_plasma_frequency_eV": 3.74, "highest_plasma_frequency_eV": 5.15, "resistivity_times_mean_free_path_along_best_axis_1e-16_ohm_m2": 13.3, "resistivity_times_mean_free_path_along_worst_axis_1e-16_ohm_m2": 24.1}, "structure": {"cell": {"a": 4.305, "b": 10.709, "c": 8.279}, "sites": [["Ca", "4c", 0, 0.057, 0.25], ["Mg", "8f", 0, 0.3457, 0.0561], ["Au", "4c", 0, 0.7691, 0.25]], "relaxed_in": "r²SCAN", "starting_structure": "a calculated one from the Materials Cloud three-dimensional crystals database, as copied in the data set Massive Atomic Diversity"}, "ground_state": {"method": "r²SCAN", "program": "dft", "energy_above_hull_meV_per_atom": 0, "magnetic_order": "none"}, "notes_on_the_results": {"notes": ["The plasma frequency is 5.15 eV along a, 4.87 along c and 3.74 along b, with a root mean square of 4.63.", "The resistivity times λ is 13.3 × 10⁻¹⁶ Ω m² along a, 15.1 along c and 24.1 along b, with a harmonic mean of 16.4.", "These figures aren't quite converged: between the two densest k-meshes that were used, the lowest, the middle and the highest plasma frequency differ by 0.22, 0.08 and 0.02 eV, and their root mean square by 2%."]}, "run_times": {"this_property": ["r²SCAN single point with band energies (8 atoms, 240 k-points, bands at 88 k-points): 30 s on 4 vCPUs (AMD EPYC).", "r²SCAN single point with band energies, 6 runs (8 atoms, 240 k-points): from 5 s (bands at 193 k-points) to 19 s (bands at 1,212 k-points) on 16 vCPUs, summing to 73 s.", "BoltzTraP2, band interpolation and Boltzmann transport, 4 runs (8 atoms, 6 bands): from 8 s (88 irreducible k-points) to 16 s (1,212 irreducible k-points) on 4 vCPUs (AMD EPYC), summing to 47 s.", "Together these used 25 vCPU-minutes."]}}